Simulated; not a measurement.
{"formula": "Rb2K3InPb8", "space_group": "R-3m", "property": "effective masses", "method": {"name": "r²SCAN without spin–orbit coupling or phonons, as the bare bands' conductivity masses, averaged over each edge's carriers at 300 K", "program": "The DFT code and BoltzTraP2 26.3.1"}, "notes": ["A carrier's mass is the harmonic mean over directions.", "The distance to the next band is the least at one k-point, among the states within 0.1 eV of the edge.", "Spin–orbit coupling on its heavy atoms can change the masses markedly.", "Coordinates of k are in the reciprocal axes of the conventional cell.", "The remaining notes are on the crystal's structure and ground state.", "The ground state's two gaps alone don't show whether spin–orbit coupling has inverted the bands.", "Without spin–orbit coupling, the gap in r²SCAN of a compound of Pb, Bi or Po can be far wider than the real one, as it is in PbTe and Bi₂Te₃."], "caution": "Some of these results are doubtful; see the notes after them.", "structure": {"cell": {"a": 7.018, "c": 38.534}, "sites": [["Rb", "6c", 0, 0, 0.2799], ["K", "3a", 0, 0, 0], ["K", "6c", 0, 0, 0.181], ["In", "3b", 0, 0, 0.5], ["Pb", "6c", 0, 0, 0.3746], ["Pb", "18h", 0.1589, 0.8411, 0.5639]], "relaxed_in": "r²SCAN", "starting_structure": "a calculated one, made by putting other elements into a structure from the Materials Project or the Crystallography Open Database and relaxing it with the learned potential PET-OMat"}, "values": {"electron_mass_mₑ": 0.24, "electron_masses_by_direction_mₑ": {"in the ab plane": 0.17, "along c": 1.5}, "electron_density_of_states_mass_mₑ": 0.81, "effective_density_of_conduction_states_at_300_K_per_cm3": 1.8e+19, "conduction_bottom_at": "zone-boundary point k = (0.5, 0, 0.5)", "distance_to_the_next_conduction_band_eV": 0.07, "hole_mass_mₑ": 0.16, "hole_masses_by_direction_mₑ": {"in the ab plane": 0.11, "along c": 3.7}, "hole_density_of_states_mass_mₑ": 0.56, "effective_density_of_valence_states_at_300_K_per_cm3": 1.1e+19, "valence_top_at": "zone-boundary point k = (0, 0.5, 1)", "distance_to_the_next_valence_band_eV": 0.35}, "ground_state": {"method": "r²SCAN", "program": "dft", "energy_above_hull_meV_per_atom": 5, "magnetic_order": "none"}, "notes_on_the_results": {"notes": ["HSE06 puts the conduction bottom at Γ, so the electrons' masses may differ from these.", "Spin–orbit coupling may invert these bands, which would make these masses false.", "The gap of these bands, 0.21 eV, is well under HSE06's with spin–orbit coupling, 0.43, so a light band's mass is probably too light."], "on_the_method": {"known_error": "These bands' gap is far from HSE06's, which our tests don't cover, and a light band's mass can then be off by a factor of two or more."}}, "run_times": {"this_property": ["r²SCAN single point with band energies (14 atoms, 49 k-points, bands at 16 k-points): 10 s on 4 vCPUs (AMD EPYC).", "r²SCAN single point with band energies, 5 runs (14 atoms, 49 k-points): from 12 s (bands at 106 k-points) to 41 s (bands at 261 k-points) on 16 vCPUs, summing to 2.3 min.", "BoltzTraP2, band interpolation and Boltzmann transport (14 atoms, 6 bands, 620 irreducible k-points): 12 s on 4 vCPUs (AMD EPYC).", "Together these used 38 vCPU-minutes."]}}